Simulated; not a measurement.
{"formula": "ZrCr2", "space_group": "Imma", "property": "the elastic constants, and the bulk, shear and Young's moduli, in a hybrid", "method": {"name": "small strains in a hybrid, starting from the crystal as relaxed in r²SCAN0", "program": "dft", "run_in": "r²SCAN0", "in_general": "The crystal is strained slightly along each independent direction, in the hybrid that relaxed it and its own magnetic order. Each cell's atoms are relaxed on a coarse k-mesh, and r²SCAN's change of stress on a fine one corrects for that, except in a magnetic or correlated insulator, or where a strain nearly closes r²SCAN's gap. The moduli are Hill's means at 0 K. The DFT code relaxes the crystal and each strained cell's atoms, and gives the stresses. Our own scripts combine them and fit the constants.", "caveats": ["Those differ slightly, which adds to the error of any difference between the runs, and can by itself fail a check."]}, "caution": "Some of these results are doubtful; see the notes after them.", "structure": {"cell": {"a": 5.43, "b": 5.631, "c": 7.364}, "sites": [["Zr", "4e", 0, 0.25, 0.6353], ["Cr", "4a", 0, 0, 0], ["Cr", "4c", 0.25, 0.25, 0.25]], "relaxed_in": "r²SCAN0", "starting_structure": "a measured one from the Crystallography Open Database"}, "values": {"bulk_modulus_in_GPa": null, "shear_modulus_in_GPa": null, "Young's_modulus_in_GPa": null}, "notes_on_the_results": {"notes": ["There are no reliable elastic constants in r²SCAN0. A strained cell lies 1.9 meV per atom lower than it would if its stress were linear in the strain, so the stresses give no reliable elastic constants. That can happen where a strain lets an open shell's orbitals or spins settle into another state, or where the crystal is near an instability.", "A linear fit to the stresses all the same gives, in GPa, C₁₁ = 197, C₁₂ = 36.1, C₁₃ = 64.8, C₂₂ = 195, C₂₃ = 25.5, C₃₃ = 126, C₄₄ = 33.6, C₅₅ = 10.2, C₆₆ = 31.6 (atoms relaxed under strains of about 2%, x along a and y in the plane of a and b). Hill's mean of those gives a bulk modulus of 83.7 GPa and a shear modulus of 33.5 GPa. These numbers may be far off, and don't count as results."]}, "run_times": {"this_calculation": ["r²SCAN relaxation in a fixed cell for the elastic constants, 7 runs (6 atoms, 13×13×13 k-mesh, spin-polarised, 4 steps): 93 s to 5.0 min each on 16 vCPUs, summing to 22 min.", "r²SCAN0 relaxation in a fixed cell for the elastic constants, 7 runs (6 atoms, 5×5×5 k-mesh, spin-polarised): from 6.7 min to 11 min (both of those: 5 steps) on 16 vCPUs, summing to 62 min.", "r²SCAN single point for the elastic constants, 13 runs (6 atoms, spin-polarised): from 12 s (5×5×5 k-mesh) to 19 s (6×6×6 k-mesh) on 4 vCPUs, summing to 3.3 min.", "r²SCAN single point for the elastic constants, 7 runs (6 atoms, 13×13×13 k-mesh, spin-polarised): 35 s to 2.4 min each on 16 vCPUs, summing to 7.6 min.", "r²SCAN0 single point for the elastic constants, 6 runs (6 atoms, 6×6×6 k-mesh, spin-polarised): 2.3 to 8.1 min each on 16 vCPUs, summing to 27 min.", "Together these used 32 vCPU-hours."]}}